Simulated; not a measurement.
{"material": "amorphous Ge₃₂Te₆₈", "nominal_atomic_percent": {"Ge": 32.0, "Te": 68.0}, "how_its_cells_were_made": "A learned potential (a NEP) cooled 6 melts of about 100 atoms (starting temperature 1200 K) at 0.7 K/ps, under 0.3 GPa, and another, PET-MAD, annealed them. VASP, in r²SCAN+rVV10 without spin, then relaxed each glass's atoms and volume at 0 K. The melts were cooled under a load, which was chosen to bring six trial glasses near their measured densities. So fast a quench leaves more disorder than a real glass has, and the composition may really crystallise or unmix.", "cell": "Number 5 of 6. One cell's values scatter about the glass's.", "atoms_in_the_cell": {"Ge": 32, "Te": 68}, "structure": {"method": "A learned potential's quench, last relaxed in r²SCAN+rVV10 by our DFT code.", "cubic_cell_side_angstrom": 14.788, "positions_angstrom": {"Ge": [[7.66, 1.87, 6.87], [0.15, 4.53, 6.75], [10.65, 1.41, 9.59], [2.31, 5.75, 9.14], [14.71, 4.17, 1.75], [1.73, 1.17, 6.14], [1.31, 12.71, 11.99], [1.08, 8.86, 6.81], [11.78, 13.66, 12.62], [2.4, 2.86, 4.32], [4.2, 13.05, 14.36], [13.56, 9.08, 0.31], [10.31, 8.43, 5.64], [7.48, 8.7, 3.27], [8.29, 13.43, 13.34], [10.94, 12.76, 1.17], [2.26, 12.7, 7.55], [3.08, 12.9, 3.2], [12.65, 7.93, 12.08], [0.07, 12.69, 0.69], [5.99, 8.81, 9.58], [14.78, 12.01, 4.83], [6.4, 1.86, 0.06], [9.21, 7.21, 11.09], [9.56, 11.83, 4.58], [3.37, 9.1, 9.53], [9.87, 5.34, 2.41], [7.03, 2.11, 10.84], [11.31, 5.2, 5.58], [3.23, 1.78, 12.35], [5.43, 4.87, 12.67], [7.03, 13.48, 1.99]], "Te": [[5.84, 0.34, 12.7], [5.06, 3.04, 4.31], [2.46, 14.36, 10.08], [13.07, 5.6, 10.94], [3.73, 11.15, 12.3], [13.77, 3.69, 14.07], [6.81, 11.62, 0.18], [13.11, 2.26, 9.18], [10.11, 1.3, 4.39], [8.0, 13.36, 9.52], [12.83, 3.09, 6.05], [2.69, 11.23, 1.0], [12.14, 2.51, 2.85], [9.79, 10.76, 6.99], [5.22, 9.76, 2.31], [10.65, 3.46, 0.73], [4.0, 3.51, 14.46], [0.55, 8.23, 2.0], [3.66, 7.35, 7.48], [2.37, 7.32, 11.38], [7.51, 7.74, 5.81], [7.98, 8.47, 13.1], [7.22, 12.98, 4.54], [1.86, 14.64, 13.88], [5.03, 7.47, 12.58], [3.98, 5.84, 1.99], [7.8, 4.2, 13.47], [9.01, 4.24, 4.66], [9.74, 9.97, 2.74], [0.57, 14.04, 3.02], [10.19, 1.0, 12.16], [10.99, 6.69, 7.64], [13.12, 10.98, 2.04], [14.47, 9.71, 12.75], [8.89, 0.13, 0.85], [1.02, 3.54, 12.08], [9.09, 3.31, 8.7], [0.68, 10.28, 9.06], [14.65, 6.73, 8.21], [10.5, 11.56, 13.41], [13.32, 9.56, 5.68], [14.67, 13.97, 6.79], [6.28, 9.92, 7.1], [7.41, 6.58, 9.34], [1.79, 2.21, 1.87], [10.45, 5.01, 11.9], [13.3, 13.16, 10.61], [1.55, 6.07, 0.52], [7.5, 10.41, 11.17], [11.99, 6.53, 3.39], [5.69, 3.78, 6.9], [1.79, 2.98, 8.12], [12.74, 14.61, 0.08], [4.84, 0.15, 1.85], [1.45, 5.28, 4.64], [7.77, 6.65, 1.6], [3.79, 7.89, 3.8], [4.85, 3.71, 10.39], [3.86, 14.53, 6.03], [10.23, 14.1, 8.11], [4.73, 12.54, 10.11], [14.48, 1.06, 11.29], [10.98, 9.01, 10.34], [2.47, 10.92, 5.18], [11.58, 7.54, 14.46], [12.69, 11.06, 7.9], [6.13, 0.54, 8.71], [11.52, 13.54, 4.21]]}}, "density": {"method": "The volume that VASP's r²SCAN+rVV10 gave after the learned potential's quench.", "known_error": "It was about 4% under the measured density in 32 chalcogenide glasses and films.", "g_per_cm3": 5.65}, "thermal_conductivity": {"method": "Calculated by the harmonic theory of Allen and Feldman, in r²SCAN+rVV10 without spin, by our plane-wave PAW DFT code. That relaxed the cell's atoms again at its volume, to 0.003 eV/Å, and found its force constants by perturbation theory, at 300 eV and Γ. They were interpolated to 4×4×4 wavevectors. The long-ranged forces of the Born charges are left out in this cell, where the filled and empty levels at that k-point, which may be a defect's, lie within 0.5 eV, and the levels there are smeared by 0.05 eV. A mode's diffusivity sums its couplings to the others by the heat flux, and we gave that sum's delta function a Gaussian's standard deviation of 0.29 meV, which is four spacings of the lower half of the modes. The modes have Bose–Einstein statistics, and the structure is frozen at every temperature. Anharmonicity, the long free paths of sound waves, any electrons' heat and a film's interfaces are left out.", "known_error": "It usually reads low, and it failed its check on changes. For about 35 chalcogenide glasses and films at room temperature, it gave a median of about 0.75 of the measured value, and 0.6 to 1.15 for eight in ten. Most bulk selenides read about 0.7, as did Ge₂Sb₂Te₅, the best-measured film, while one laboratory's films and two Te-rich glasses mostly read high. It followed the changes among bulk Ge–Ga–Se glasses, but among like tellurides it did worse than assuming none. Other temperatures are unchecked, and many such glasses soften or crystallise below 600 K.", "cautions": ["Some of these results are doubtful; see the notes after them."], "at_300_k_w_per_m_k": 0.16, "along_x_y_and_z_at_300_k_w_per_m_k": [0.178, 0.157, 0.146], "by_temperature_w_per_m_k": {"100 K": 0.151, "150 K": 0.156, "200 K": 0.159, "250 K": 0.16, "300 K": 0.16, "400 K": 0.161, "500 K": 0.161, "600 K": 0.161}, "notes_on_the_results": {"cautions": ["In this cell, some interpolated modes away from Γ are imaginary, and are left out."]}}, "run_times": ["r²SCAN+rVV10 relaxation, perturbation theory and Allen–Feldman sums in our DFT code (100 atoms): 3,164 s on 16 vCPUs (AMD EPYC)."]}